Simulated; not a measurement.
{"formula": "FrCrBr3", "space_group": "C2/m", "property": "magnetocrystalline anisotropy and orbital moments", "method": {"name": "r²SCAN with spin–orbit coupling, in the projected form, by second variation, without the spins' canting", "program": "dft", "known_error": "Our tests hardly cover such a crystal, and so don't give its error. r²SCAN has no unique form for spins that can tilt. On 60 random magnets with small cells, in the DFT code but with older PAW data and coarser k-meshes, the spin–orbit part in its multicollinear form, which we trust less, differed from the projected form's by a median of 21%, and had the other sign for 6."}, "notes": ["In the calculated order, spins are opposed in all of the Cr1–Cr2 pairs at 3.22 Å. An element's sites are numbered as they come in the structure. The real crystal's pattern can be another.", "With so heavy an element, second variation can be a third off a self-consistent result.", "The anisotropy is for 0 K, and includes the dipolar energy. We haven't tested the orbital moments against measurements.", "The remaining notes are on the crystal's structure and ground state.", "Nearly all the compounds of Fr from which the hull is built are copies of like elements' compounds, so a missing competing phase is likelier than usual.", "In our tests on five chlorides and bromides, the gap in r²SCAN with a U was up to 1.5 eV too narrow.", "r²SCAN+U+rVV10 can choose the wrong magnetic order, or give one to a crystal that really has none."], "caution": "Some of these results are doubtful; see the notes after them.", "values": {"anisotropy_constant_MJ_per_m3": 0.16, "anisotropy_energy_meV_per_magnetic_atom": 0.16, "easy_axis": "[1 0 −0.55]", "direction_is_clear_of_the_known_error": null, "orbital_moments_μB": {"spins along [1 0 −0.55]": {"Cr1": -0.001, "Br1": 0.002}, "spins along b": {"Cr1": 0.004, "Br1": 0.003}}}, "structure": {"cell": {"a": 13.226, "b": 7.576, "c": 6.45, "beta": 92.34}, "sites": [["Fr", "4i", 0.3324, 0, 0.2473], ["Cr", "2a", 0, 0, 0], ["Cr", "2c", 0, 0, 0.5], ["Br", "4i", 0.1647, 0, 0.7183], ["Br", "8j", 0.0793, 0.2404, 0.236]], "relaxed_in": "r²SCAN+U+rVV10 (U = 1 eV on Cr)", "starting_structure": "a guess, made by putting other elements into another crystal's structure, with its cell estimated from like compounds, by learned potentials and a fit to DFT's volumes"}, "ground_state": {"method": "r²SCAN+U+rVV10", "program": "dft", "energy_above_hull_meV_per_atom": 0, "magnetic_order": "ferrimagnetic", "kind_of_order_is_decided_in_this_method": false}, "notes_on_the_results": {"notes": ["These values may be far off, even in sign, since it is an insulator whose Cr has 4 of one spin's d orbitals, and none of the other's, over 80% full.", "Spin–orbit coupling is added to the collinear state by second variation. In r²SCAN the spin moments within atomic spheres are Cr1 3.53, Cr2 −3.51, Br1 0.04 μB. This calculation leaves out the U, so its moments and gap differ from the ground state's. Without spin–orbit coupling, and on a rough k-mesh, the gap is about 0.7 eV.", "The easiest direction comes out as [1 0 −0.55]. Spins along b cost 0.163 meV per magnetic atom more, and along [0.15 0 1], the hardest, 0.165. The barrier between the first two is K = 0.162 MJ/m³. In our tests on insulators semilocal functionals have missed by as much as this K, so which direction is easiest is in some doubt.", "In meV per magnetic atom, the energy along b less that along [1 0 −0.55] is made of +0.168 from spin–orbit coupling in second variation and −0.005 from the dipolar fields between the atoms (without a sample's shape). Half the change in each element's spin–orbit energy is Fr −0.005, Cr +0.064, Br +0.107. That splits what two elements cause together equally between them, and would add up to the first part if second order were exact.", "Orbital moments are means over a site's atoms, projected on orthogonalised (Löwdin) atomic orbitals, in second variation, and positive where parallel to the atom's spin.", "The dipolar part is summed over the spin density of the run without spin–orbit coupling. It leaves out each atom's field on itself, taking an atom to be all the points that lie nearest to it. With touching spheres as the atoms, it would be −0.003 meV per magnetic atom, in place of −0.005.", "In its projected form, r²SCAN sees the spin density only along the direction that is being tested, so a tilt of the spins away from that direction has no exchange field. Symmetry lets the spins cant when they lie along some of these directions. The projected form leaves out the energy of that canting, which can exceed the whole anisotropy, and reverse its sign. Second variation in the multicollinear form, which includes canting but can also give an ion a false anisotropy, above all one of spin ½, would make the whole energy along b less that along [1 0 −0.55] +0.177 meV per magnetic atom, in place of +0.163.", "The finest k-mesh has 384 points, with a smearing of 0.05 eV. The directions are compared by their free energies at that smearing. The PAW data and the cutoff, of 528 eV, are the defaults of the DFT code.", "The remaining notes are on the crystal's structure and ground state.", "Its opposed Cr moments are equal, as in an antiferromagnet, and it counts as ferrimagnetic only because no symmetry relates their sites."]}, "run_times": {"this_property": ["r²SCAN single point, 2 runs (10 atoms, spin-polarised): 12 s (30 k-points) and 15 s (48 k-points) on 4 vCPUs (Intel Xeon).", "NumPy and SciPy, dipolar sum over the spin density: 11 s on 4 vCPUs (Intel Xeon).", "r²SCAN single point with force-theorem magnetic anisotropy, continued from the converged state, 3 runs (10 atoms, 48 k-points, spin-polarised): from 40 s to 3.0 min (384-point k-mesh for the non-self-consistent bands) on 4 vCPUs (Intel Xeon), summing to 5.8 min.", "Together these used 26 vCPU-minutes."]}}